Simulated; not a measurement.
{"series": "Guests making the same hops into vacancies of amorphous Hf₄₁Si₁₁N₄₈, in which only the guest changes", "guest": "Mo", "host": "amorphous Hf₄₁Si₁₁N₄₈", "what": "One Mo atom on a site of Hf, hopping into a vacancy of that site's element beside it. A real glass needn't diffuse by vacancies, which can close up, above all when it's warm.", "method": "Plane-wave PAW DFT in our DFT code, in neutral cells at the host's own lattice, with a Gaussian smearing of 0.1 eV and no vibrational terms. r²SCAN relaxed the atoms to about 0.025 eV/Å, and ran climbing-image elastic bands to 0.06, at the one k-point (¼, ¼, ¼) and without the program's default test that a top has only one unstable direction. Its energies are single points with a search for lower electronic states, on a shifted 2×2×2 mesh, with a smooth cutoff centred on 510 eV, and are extrapolated to no smearing. PBEsol and RPBE have the same structures, scaled to the host's volume in that functional, with no relaxation or search of their own, so a very low barrier can come out negative. They start from r²SCAN's state, or for a foreign guest from V to Ni afresh, with a moment on it.", "search": "The learned potential PET-MAD-S 1.6 tried 24 random vacancies, each with up to three of its nearest like atoms. 21 stayed open at both ends of a hop with a barrier, and each took its easiest such hop. r²SCAN ran 12 of them for the host's own atom, and these are among those that it confirmed. So they aren't a fair sample of all its sites, and probably favour that atom over a guest. A guest starts from that atom's band. The potential also relaxed three bowed paths for it, and r²SCAN ran the lowest that went another way, if that was about as low. Other neighbours' hops, and the vacancy's way back round the guest, weren't tried.", "definitions": "The substitution energy is that of exchanging a host atom for the guest, with both elements as reservoirs. It and the binding count from any lower state to which the host relaxed once its atom was put back (host_settled_by_eV). A vacancy's formation energy is against its own element too. The binding is positive where the guest makes the vacancy cheaper to form. The barrier is the path's top over its start. The activation over the host's own atom is the guest's barrier, less that atom's on the same hop and less the binding. An element's reference is its crystal, relaxed in each functional: body-centred cubic Mo; hexagonal close-packed Hf. A rate is (kT/h) exp(−barrier/kT), with that prefactor assumed, for a guest that is already at the start. It ignores the hop back, and so is no rate of diffusion. Neighbours lie within 0.45 Å of the sum of the two covalent radii. Charges and volumes are Bader's, and are null where the program warned of unstable basins at or beside the guest, and for Be, whose charges proved erratic. Moments are Hirshfeld's, and in a host that is otherwise no magnet a small one on the cell alone may be an artefact. atoms_near lists those within 3.6 Å of the guest, by their x, y and z from it in Å. band is at the one k-point, and gives each image's distance of the guest from its start in Å, and its energy in eV. Of the other bands, an unfinished one was usually stopped as too high, so its top is no saddle, and one to no well ends under 0.05 eV below its top. band's_warnings are the program's own codes. estimated_change_at_a_relaxed_volume_eV comes from the pressures and the bulk modulus, and isn't included in any value.", "lab_check": "This sort of host hasn't been checked. In metallic glasses, changes between guests in the main method's mean activation over the host's own atom missed those in measured activation energies of diffusion by 105% of their size.", "known_errors": "Sites differ, and one guest's barriers in one host scatter by a median 60% of their mean. A missed path leaves a barrier too high. Twice as many bowed paths from another seed moved 48 barriers by a mean of 0.000 eV (0.0% of their mean size). Going from the one k-point to the mesh moved 1309 barriers of voids and vacancies by a mean of 0.05 eV (5% of their mean size), and a 3×3×3 mesh then moved 16 voids' barriers by a mean of 0.02 eV (1% of their mean size). VASP's r²SCAN, on the same structures, differed from 23 barriers by a mean of 0.005 eV (0.5% of their mean size). The test of a top's order left 13 voids' barriers unchanged, 12 of them in metallic glasses. Three more, in trial cells of nitrides, gave no comparison, as the repeat found a lower start. No larger cell was tried.", "the_host": {"cells": "3 periodic cells with no surface, chosen from four or five for a low energy and no strong Bragg peak, though so small a cell can be partly ordered or demixed. Learned potentials quenched them from the melt (NEP89, under 1 GPa, at about 600 K/ps; PET-MAD-S 1.6 at about 300 K/ps), with springs to keep hot anions from pairing. The learned PET-MAD-S 1.6 annealed each briefly and kept whichever of 430 or more local disturbances, swaps of unlike atoms among them, lowered it, and r²SCAN relaxed it to about zero stress. Such a glass can still settle further, and a deposited film can be more porous, less pure or crystalline.", "atoms_in_a_cell": {"Hf": 46, "N": 54, "Si": 12}, "in_r²SCAN_without_spin": {"density_g_cm3": 9.89, "one_cell's_rough_bulk_modulus_GPa": 170, "states_at_the_Fermi_level_per_eV_and_atom": 0.15, "mean_Bader_charges_e": {"Hf": 2.19, "N": -1.85, "Si": -0.09}}}, "over_the_hops": {"on_Hf_sites": {"substitution_energy_eV": {"count": 4, "mean": {"r²SCAN": 2.88, "PBEsol": 2.76, "RPBE": 2.65}, "r²SCAN's_range": [2.15, 3.46], "r²SCAN's_standard_error": 0.27, "methods'_agreement_beyond_0.05_eV": {"on_each_member's_sign": {"agree": 4, "disagree": 0}, "on_each_pair's_order": {"agree": 5, "disagree": 0, "too_close_to_tell": 1}}}, "binding_to_the_vacancy_eV": {"count": 4, "mean": {"r²SCAN": -0.49, "PBEsol": -0.27, "RPBE": -0.42}, "r²SCAN's_range": [-0.72, -0.27], "r²SCAN's_standard_error": 0.12, "methods'_agreement_beyond_0.05_eV": {"on_each_member's_sign": {"agree": 3, "disagree": 0, "too_close_to_tell": 1}, "on_each_pair's_order": {"agree": 3, "disagree": 1, "too_close_to_tell": 2}}}, "barrier_eV": {"count": 4, "mean": {"r²SCAN": 1.47, "PBEsol": 1.74, "RPBE": 1.43}, "r²SCAN's_range": [0.93, 2.07], "r²SCAN's_standard_error": 0.24, "methods'_agreement_beyond_0.05_eV": {"on_each_member's_sign": {"agree": 4, "disagree": 0}, "on_each_pair's_order": {"agree": 5, "disagree": 0, "too_close_to_tell": 1}}}, "activation_over_the_host's_own_atom_eV": {"count": 4, "mean": {"r²SCAN": 0.15, "PBEsol": 0.24, "RPBE": 0.2}, "r²SCAN's_range": [-0.51, 0.85], "r²SCAN's_standard_error": 0.32, "methods'_agreement_beyond_0.05_eV": {"on_each_member's_sign": {"agree": 4, "disagree": 0}, "on_each_pair's_order": {"agree": 5, "disagree": 0, "too_close_to_tell": 1}}}}}, "hops": [{"hop": 1, "cell": 1, "between_sites_of": "Hf", "doubts": ["Some of these results are doubtful; see the notes after them."], "barrier_eV": {"r²SCAN": 1.33, "PBEsol": 1.66, "RPBE": 1.45}, "end_over_start_eV": {"r²SCAN": 0.23, "PBEsol": -0.05, "RPBE": 0.31}, "substitution_energy_eV": {"r²SCAN": 2.97, "PBEsol": 2.83, "RPBE": 2.72}, "binding_to_the_vacancy_eV": {"r²SCAN": -0.72, "PBEsol": -0.56, "RPBE": -0.63}, "activation_over_the_host's_own_atom_eV": {"r²SCAN": 0.85, "PBEsol": 1.03, "RPBE": 0.93}, "barrier_of_the_host's_own_atom_eV": {"r²SCAN": 1.19, "PBEsol": 1.19, "RPBE": 1.15}, "vacancy's_formation_energy_with_no_guest_eV": {"r²SCAN": 2.81, "PBEsol": 3.36}, "log10_of_the_hop's_rate_per_s": {"100 °C": {"r²SCAN": -5.0, "PBEsol": -9.5, "RPBE": -6.7, "spread": 4.5}, "400 °C": {"r²SCAN": 3.2, "PBEsol": 0.7, "RPBE": 2.3, "spread": 2.5}}, "in_r²SCAN": {"with_no_vacancy": {"distance_from_the_site_Å": 0.1, "neighbours": {"Hf": {"count": 8, "shortest_Å": 2.92, "mean_Å": 3.29}, "N": {"count": 5, "shortest_Å": 2.16, "mean_Å": 2.32}, "Si": {"count": 2, "shortest_Å": 2.49, "mean_Å": 2.63}}, "charge_e": 1.1, "volume_Å³": 14.2, "moment_μB": 0.0}, "at_the_start": {"neighbours": {"Hf": {"count": 7, "shortest_Å": 3.18, "mean_Å": 3.41}, "N": {"count": 5, "shortest_Å": 2.28, "mean_Å": 2.33}, "Si": {"count": 3, "shortest_Å": 2.42, "mean_Å": 2.68}}, "charge_e": 1.15, "volume_Å³": 14.8, "moment_μB": 0.2, "cell's_moment_μB": 0.0, "atoms_near": "N -0.89 1.37 1.59; N -0.15 0.77 -2.16; N 1.08 -0.87 1.85; N 1.06 2.10 -0.17; N 1.52 -1.56 -1.01; Si -2.09 -1.19 -0.21; Si -0.34 2.26 -1.30; Si 0.93 -2.85 0.00; Hf 0.11 0.44 3.15; Hf -0.95 -2.55 1.86; Hf -2.61 0.09 2.12; Hf -2.53 2.27 0.28; Hf 0.49 3.08 1.57; Hf 3.02 0.30 1.83; Hf -1.55 -0.50 -3.17"}, "at_the_top": {"neighbours": {"Hf": {"count": 6, "shortest_Å": 3.18, "mean_Å": 3.35}, "N": {"count": 4, "shortest_Å": 1.93, "mean_Å": 2.08}, "Si": {"count": 1, "shortest_Å": 2.81, "mean_Å": 2.81}}, "charge_e": 1.54, "volume_Å³": 15.4, "moment_μB": 2.1, "cell's_moment_μB": 2.6, "moment's_size_in_each_method_μB": {"r²SCAN": 2.1, "PBEsol": 1.5, "RPBE": 2.0}}, "moving_most_across_the_top": "the guest", "at_the_end": {"neighbours": {"Hf": {"count": 7, "shortest_Å": 2.97, "mean_Å": 3.29}, "N": {"count": 6, "shortest_Å": 2.06, "mean_Å": 2.19}, "Si": {"count": 1, "shortest_Å": 2.97, "mean_Å": 2.97}}, "charge_e": 1.68, "volume_Å³": 13.0, "moment_μB": 0.4, "cell's_moment_μB": 0.2, "moment's_size_in_each_method_μB": {"r²SCAN": 0.4, "PBEsol": 0.0, "RPBE": 0.0}}, "jump_Å": 2.84, "neighbours_left_behind": 11, "other_atoms_that_moved_over_1_Å": [], "band": [[0.0, 0.0], [0.4, 0.77], [1.0, 1.51], [1.6], [2.1, 1.33], [2.7, 0.34], [2.8, 0.27], [2.8, 0.29]], "band's_warnings": ["neb_end_point"], "moved_with_spin": false, "rise_in_the_cell's_pressure_from_start_to_top_GPa": 0.98, "estimated_change_at_a_relaxed_volume_eV": {"barrier": 0.02}}, "notes_on_the_results": {"doubts": ["The single points' electronic states put r²SCAN's barrier about 0.5 eV lower than those in which the atoms were moved."]}}, {"hop": 2, "cell": 1, "between_sites_of": "Hf", "doubts": ["Some of these results are doubtful; see the notes after them."], "barrier_eV": {"r²SCAN": 1.55, "PBEsol": 1.71, "RPBE": 1.58}, "end_over_start_eV": {"r²SCAN": -0.51, "PBEsol": -0.52, "RPBE": -0.5}, "substitution_energy_eV": {"r²SCAN": 2.15, "PBEsol": 2.16, "RPBE": 1.99}, "binding_to_the_vacancy_eV": {"r²SCAN": -0.31, "PBEsol": -0.33, "RPBE": -0.29}, "activation_over_the_host's_own_atom_eV": {"r²SCAN": 0.51, "PBEsol": 0.68, "RPBE": 0.51}, "barrier_of_the_host's_own_atom_eV": {"r²SCAN": 1.35, "PBEsol": 1.35, "RPBE": 1.36}, "vacancy's_formation_energy_with_no_guest_eV": {"r²SCAN": 2.23, "PBEsol": 2.63, "RPBE": 1.91}, "log10_of_the_hop's_rate_per_s": {"100 °C": {"r²SCAN": -8.0, "PBEsol": -10.2, "RPBE": -8.4, "spread": 2.2}, "400 °C": {"r²SCAN": 1.6, "PBEsol": 0.4, "RPBE": 1.3, "spread": 1.2}}, "in_r²SCAN": {"with_no_vacancy": {"distance_from_the_site_Å": 0.1, "neighbours": {"Hf": {"count": 9, "shortest_Å": 3.03, "mean_Å": 3.18}, "N": {"count": 4, "shortest_Å": 2.17, "mean_Å": 2.3}, "Si": {"count": 2, "shortest_Å": 2.61, "mean_Å": 2.63}}, "charge_e": 0.63, "volume_Å³": 17.3, "moment_μB": 0.0}, "at_the_start": {"neighbours": {"Hf": {"count": 8, "shortest_Å": 3.02, "mean_Å": 3.16}, "N": {"count": 4, "shortest_Å": 2.15, "mean_Å": 2.33}, "Si": {"count": 2, "shortest_Å": 2.63, "mean_Å": 2.64}}, "charge_e": 0.77, "volume_Å³": 17.4, "moment_μB": 0.7, "cell's_moment_μB": 0.8, "moment's_size_in_each_method_μB": {"r²SCAN": 0.7, "PBEsol": 0.0, "RPBE": 0.0}, "atoms_near": "N -1.42 0.87 -1.36; N 1.13 1.82 -0.73; N -2.10 -1.21 0.41; N 2.28 -0.29 0.89; Si 1.05 -1.62 -1.79; Si -0.98 1.63 1.83; Hf -0.13 0.39 -2.99; Hf 2.04 1.84 1.32; Hf -0.88 2.85 -0.67; Hf 2.77 0.51 -1.52; Hf -3.05 0.86 0.40; Hf -2.42 -1.38 -1.57; Hf 2.21 -2.30 0.46; Hf -1.83 -1.07 2.56"}, "at_the_top": {"neighbours": {"Hf": {"count": 5, "shortest_Å": 2.92, "mean_Å": 3.26}, "N": {"count": 2, "shortest_Å": 2.05, "mean_Å": 2.08}, "Si": {"count": 2, "shortest_Å": 2.48, "mean_Å": 2.63}}, "charge_e": 0.91, "volume_Å³": 17.6, "moment_μB": 1.3, "moment's_size_in_each_method_μB": {"r²SCAN": 1.3, "PBEsol": 0.0, "RPBE": 0.0}, "atoms_near": "N 2.01 0.33 -0.21; N -0.50 -0.70 1.92; Si -1.11 2.19 0.36; Si 0.39 -0.71 -2.67; N -2.66 -0.47 -0.78; Hf -2.51 -0.49 1.39; Hf 2.08 -1.86 -1.08; Hf 1.73 2.46 -0.05; N 1.61 -2.53 0.93; Si 1.10 1.85 2.86"}, "moving_most_across_the_top": "the guest", "at_the_end": {"neighbours": {"Hf": {"count": 6, "shortest_Å": 2.95, "mean_Å": 3.13}, "N": {"count": 4, "shortest_Å": 2.04, "mean_Å": 2.2}, "Si": {"count": 1, "shortest_Å": 2.43, "mean_Å": 2.43}}, "charge_e": 0.98, "volume_Å³": 17.0, "moment_μB": 0.0}, "jump_Å": 3.35, "neighbours_left_behind": 11, "other_atoms_that_moved_over_1_Å": [], "band": [[0.0, 0.0], [0.1, 0.29], [0.4, 0.65], [1.1, 1.28], [1.6, 1.64], [2.1, 1.21], [2.7, -0.1], [2.7, -0.34], [2.7, -0.53], [3.1, -0.24], [3.4, -0.44]], "band's_warnings": ["neb_end_point"], "moved_with_spin": false, "rise_in_the_cell's_pressure_from_start_to_top_GPa": 0.36, "estimated_change_at_a_relaxed_volume_eV": {"barrier": 0.01}}, "notes_on_the_results": {"doubts": ["The guest's searched moment is over 1 μB from its moment under the settings in which the atoms were moved."]}}, {"hop": 3, "cell": 2, "between_sites_of": "Hf", "doubts": ["Some of these results are doubtful; see the notes after them."], "barrier_eV": {"r²SCAN": 2.07, "PBEsol": 2.34, "RPBE": 1.93}, "end_over_start_eV": {"r²SCAN": 0.06, "PBEsol": 0.14, "RPBE": 0.24}, "substitution_energy_eV": {"r²SCAN": 2.93, "PBEsol": 2.77, "RPBE": 2.73}, "binding_to_the_vacancy_eV": {"r²SCAN": -0.27, "PBEsol": -0.02, "RPBE": -0.13}, "activation_over_the_host's_own_atom_eV": {"r²SCAN": -0.51, "PBEsol": -0.36, "RPBE": -0.48}, "barrier_of_the_host's_own_atom_eV": {"r²SCAN": 2.84, "PBEsol": 2.73, "RPBE": 2.54}, "log10_of_the_hop's_rate_per_s": {"100 °C": {"r²SCAN": -15.0, "PBEsol": -18.8, "RPBE": -13.1, "spread": 5.7}, "400 °C": {"r²SCAN": -2.3, "PBEsol": -4.4, "RPBE": -1.3, "spread": 3.1}}, "in_r²SCAN": {"with_no_vacancy": {"distance_from_the_site_Å": 0.2, "neighbours": {"Hf": {"count": 6, "shortest_Å": 3.06, "mean_Å": 3.28}, "N": {"count": 4, "shortest_Å": 2.06, "mean_Å": 2.23}, "Si": {"count": 2, "shortest_Å": 2.53, "mean_Å": 2.64}}, "charge_e": 1.12, "volume_Å³": 15.9, "moment_μB": 0.9, "cell's_moment_μB": 1.4, "moment's_size_in_each_method_μB": {"r²SCAN": 0.9, "PBEsol": 0.0, "RPBE": 0.6}}, "at_the_start": {"neighbours": {"Hf": {"count": 6, "shortest_Å": 3.19, "mean_Å": 3.4}, "N": {"count": 3, "shortest_Å": 1.89, "mean_Å": 1.96}, "Si": {"count": 2, "shortest_Å": 2.59, "mean_Å": 2.65}}, "charge_e": 1.57, "volume_Å³": 14.5, "moment_μB": 0.4, "cell's_moment_μB": 0.2, "moment's_size_in_each_method_μB": {"r²SCAN": 0.4, "PBEsol": 0.0, "RPBE": 0.2}, "atoms_near": "N -1.88 0.10 0.20; N 0.19 1.17 -1.59; N 0.40 -1.96 0.20; Si 1.31 1.73 1.41; Si 0.18 -0.04 2.71; N 2.17 -0.85 -1.77; Hf -2.30 0.48 2.16; Hf 1.24 2.85 -1.03; Hf 2.51 -2.23 -0.17; Hf 1.05 0.23 -3.21; Hf -3.14 -1.60 -0.06"}, "at_the_top": {"neighbours": {"Hf": {"count": 5, "shortest_Å": 3.0, "mean_Å": 3.39}, "N": {"count": 2, "shortest_Å": 1.84, "mean_Å": 1.9}, "Si": {"count": 2, "shortest_Å": 2.55, "mean_Å": 2.57}}, "charge_e": 1.23, "volume_Å³": 18.5, "moment_μB": 0.9, "cell's_moment_μB": 0.2, "moment's_size_in_each_method_μB": {"r²SCAN": 0.9, "PBEsol": 0.7, "RPBE": 0.9}, "atoms_near": "N -1.66 -0.76 0.22; N 0.80 0.35 -1.76; Si 2.00 0.85 1.33; Si 0.73 -1.18 2.18; Hf -1.88 -0.60 2.26; Hf 1.98 1.92 -1.20; N 0.43 3.09 -0.56; Hf 0.26 1.48 3.13; N 0.98 -3.37 0.23"}, "moving_most_across_the_top": "the guest", "at_the_end": {"neighbours": {"Hf": {"count": 7, "shortest_Å": 2.86, "mean_Å": 3.26}, "N": {"count": 5, "shortest_Å": 1.9, "mean_Å": 2.27}, "Si": {"count": 1, "shortest_Å": 2.86, "mean_Å": 2.86}}, "charge_e": 1.35, "volume_Å³": 14.4, "moment_μB": 0.6, "cell's_moment_μB": 1.1, "moment's_size_in_each_method_μB": {"r²SCAN": 0.6, "PBEsol": 0.3, "RPBE": 0.5}}, "jump_Å": 2.84, "neighbours_left_behind": 6, "other_atoms_that_moved_over_1_Å": ["Hf 1.3"], "band": [[0.0, 0.0], [0.4, 0.77], [1.2], [1.7, 2.08], [2.1, 1.75], [2.5, 1.03], [2.9, 0.75], [2.8, 0.52], [2.8, 0.15]], "moved_with_spin": false, "rise_in_the_cell's_pressure_from_start_to_top_GPa": 1.1, "estimated_change_at_a_relaxed_volume_eV": {"barrier": -0.06}}, "notes_on_the_results": {"doubts": ["The single points' electronic states put r²SCAN's barrier about 0.2 eV lower than those in which the atoms were moved.", "At the end, a host atom lies over 1 Å from its place in the hop of the host's own atom."]}}, {"hop": 4, "cell": 3, "between_sites_of": "Hf", "doubts": ["Some of these results are doubtful; see the notes after them."], "barrier_eV": {"r²SCAN": 0.93, "PBEsol": 1.26, "RPBE": 0.75}, "end_over_start_eV": {"r²SCAN": 0.64, "PBEsol": 0.97, "RPBE": 0.41}, "substitution_energy_eV": {"r²SCAN": 3.46, "PBEsol": 3.26, "RPBE": 3.16}, "binding_to_the_vacancy_eV": {"r²SCAN": -0.66, "PBEsol": -0.16, "RPBE": -0.64}, "activation_over_the_host's_own_atom_eV": {"r²SCAN": -0.25, "PBEsol": -0.4, "RPBE": -0.15}, "barrier_of_the_host's_own_atom_eV": {"r²SCAN": 1.84, "PBEsol": 1.82, "RPBE": 1.55}, "vacancy's_formation_energy_with_no_guest_eV": {"r²SCAN": 2.15, "PBEsol": 2.54, "RPBE": 1.77}, "log10_of_the_hop's_rate_per_s": {"100 °C": {"r²SCAN": 0.4, "PBEsol": -4.1, "RPBE": 2.7, "spread": 6.8}, "400 °C": {"r²SCAN": 6.2, "PBEsol": 3.7, "RPBE": 7.5, "spread": 3.8}}, "in_r²SCAN": {"with_no_vacancy": {"distance_from_the_site_Å": 0.1, "neighbours": {"Hf": {"count": 10, "shortest_Å": 3.04, "mean_Å": 3.2}, "N": {"count": 6, "shortest_Å": 2.02, "mean_Å": 2.25}}, "charge_e": 1.23, "volume_Å³": 14.8, "moment_μB": 0.6, "cell's_moment_μB": 0.5, "moment's_size_in_each_method_μB": {"r²SCAN": 0.6, "PBEsol": 0.0, "RPBE": 0.2}}, "at_the_start": {"neighbours": {"Hf": {"count": 9, "shortest_Å": 2.88, "mean_Å": 3.23}, "N": {"count": 6, "shortest_Å": 2.06, "mean_Å": 2.2}}, "charge_e": 1.59, "volume_Å³": 12.9, "moment_μB": 0.4, "cell's_moment_μB": 0.2, "moment's_size_in_each_method_μB": {"r²SCAN": 0.4, "PBEsol": 0.0, "RPBE": 0.0}, "atoms_near": "N 1.18 -1.45 -0.85; N 0.55 1.30 -1.57; N -1.88 1.08 -0.41; N 2.04 0.34 0.96; N -1.37 -1.79 -0.36; N -0.28 -0.91 2.07; Hf 0.82 0.89 2.61; Hf 2.25 0.07 -1.96; Hf 2.49 -1.77 0.72; Hf -3.00 -0.61 -0.82; N 0.45 2.76 1.57; Hf -1.43 1.45 -2.61; Hf 0.05 -2.86 -1.77; Hf -1.67 2.80 0.97; Hf -2.32 -0.56 2.42; Hf -0.84 -3.07 1.20"}, "at_the_top": {"neighbours": {"Hf": {"count": 6, "shortest_Å": 2.88, "mean_Å": 3.19}, "N": {"count": 4, "shortest_Å": 2.02, "mean_Å": 2.15}, "Si": {"count": 1, "shortest_Å": 2.49, "mean_Å": 2.49}}, "charge_e": 1.36, "volume_Å³": 14.9, "moment_μB": 1.0, "moment's_size_in_each_method_μB": {"r²SCAN": 1.0, "PBEsol": 0.4, "RPBE": 0.7}, "atoms_near": "N -0.05 -0.15 -2.01; N 1.40 -1.01 1.08; N -0.52 0.69 1.87; Si 0.67 2.40 -0.01; N -2.42 -0.49 -0.42; Hf -2.43 1.11 1.07; N 0.41 -2.88 -0.88; Hf 1.59 -1.57 -2.11; Hf 0.18 -1.00 2.91; Hf 1.16 1.54 -2.47; Hf -2.17 -0.15 -2.54"}, "moving_most_across_the_top": "the guest", "at_the_end": {"neighbours": {"Hf": {"count": 7, "shortest_Å": 2.94, "mean_Å": 3.3}, "N": {"count": 4, "shortest_Å": 1.9, "mean_Å": 2.07}, "Si": {"count": 1, "shortest_Å": 2.51, "mean_Å": 2.51}}, "charge_e": 1.58, "volume_Å³": 13.7, "moment_μB": 0.9, "cell's_moment_μB": 1.3, "moment's_size_in_each_method_μB": {"r²SCAN": 0.9, "PBEsol": 0.0, "RPBE": 0.0}}, "jump_Å": 2.88, "neighbours_left_behind": 10, "other_atoms_that_moved_over_1_Å": ["Si 1.4", "N 1.1"], "band": [[0.0, 0.0], [0.6, 0.54], [1.3, 0.5], [1.7], [2.1, 0.68], [2.4, 0.57], [2.5, 0.75], [2.9, 0.74]], "band's_warnings": ["neb_end_point"], "moved_with_spin": false, "rise_in_the_cell's_pressure_from_start_to_top_GPa": 1.34, "estimated_change_at_a_relaxed_volume_eV": {"barrier": 0.11}}, "notes_on_the_results": {"doubts": ["The single points' electronic states put r²SCAN's barrier about 0.1 eV lower than those in which the atoms were moved.", "At the start, a host atom lies over 1 Å from its place in the hop of the host's own atom."]}}], "run_times": ["r²SCAN relaxations and elastic bands in our DFT code, for a hop into a vacancy, 7 runs (111 atoms): 30 to 91 s each on one H200.", "searches for lower electronic states, and single points in r²SCAN, PBEsol and RPBE, in our DFT code, 12 runs (111 to 112 atoms): 44 to 184 s each on one H200.", "a search for paths on the learned potential PET-MAD-S 1.6, 4 runs (111 atoms): 373 to 1,482 s each on 4 vCPUs (AMD EPYC, Intel Xeon).", "r²SCAN relaxations in our DFT code, of a guest on the host's site, 4 runs (112 atoms): 188 to 501 s each on 8 vCPUs (AMD EPYC, Intel Xeon).", "r²SCAN relaxations and elastic bands in our DFT code, for a hop into a vacancy (111 atoms): 57 s on one H100.", "r²SCAN relaxation of an element's crystal in our DFT code, 2 runs (1 to 2 atoms): 9 to 15 s each on 8 vCPUs (AMD EPYC).", "PBEsol relaxation of an element's crystal in our DFT code, 2 runs (1 to 2 atoms): 7 to 10 s each on 8 vCPUs (AMD EPYC).", "RPBE relaxation of an element's crystal in our DFT code, 2 runs (1 to 2 atoms): 6 to 11 s each on 8 vCPUs (AMD EPYC).", "searches for lower electronic states, and single points in r²SCAN, PBEsol and RPBE, in our DFT code, 3 runs (112 atoms): 42 to 48 s each on one H100."]}